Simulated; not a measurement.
{"formula": "CuAlCr4Se8", "space_group": "F-43m", "property": "band gap", "method": {"name": "HSE06, without phonons or spin–orbit coupling", "program": "dft", "known_error": "In our tests on 44 magnetic insulators of 3d metals, HSE06 missed the measured gap, mostly an edge of absorption, by 0.7 eV on average, and was usually too wide."}, "notes": ["The least direct gap is taken within one spin.", "HSE06 can open a false gap in a magnetic chalcogenide, pnictide or intermetallic compound of V, Cr, Fe, Co or Ni that is really a metal, or make a real gap far too wide: in one of our tests three times the measured one.", "The remaining notes are on the crystal's structure and ground state.", "r²SCAN can choose the wrong magnetic order, or give one to a crystal that really has none."], "caution": "The crystal's structure or ground state is in some doubt; see the notes after the results.", "structure": {"cell": {"a": 10.488}, "sites": [["Cu", "4a", 0, 0, 0], ["Al", "4c", 0.25, 0.25, 0.25], ["Cr", "16e", 0.6287, 0.6287, 0.6287], ["Se", "16e", 0.3827, 0.3827, 0.3827], ["Se", "16e", 0.8671, 0.8671, 0.8671]], "relaxed_in": "r²SCAN", "starting_structure": "a calculated one from the Materials Project"}, "values": {"band_gap_eV": 1.13, "gap_type": "between opposite spins", "valence_top_at": "Γ", "conduction_bottom_at": "Γ", "least_direct_gap_eV": 1.23, "least_direct_gap_at": "Γ"}, "ground_state": {"method": "r²SCAN", "program": "dft", "energy_above_hull_meV_per_atom": 0, "band_gap_eV": 0.66, "magnetic_order": "ferromagnetic"}, "notes_on_the_results": {"notes": ["The valence top is in the majority spin, and the conduction bottom in the other.", "The remaining notes are on the crystal's structure and ground state.", "The gap depends on the magnetic order: on the k-points of the final runs in r²SCAN, an order with opposed spins at +2.2 meV per Cr has a gap about 0.4 eV wider than the given order's."]}, "run_times": {"this_property": ["HSE06 single point with band energies (14 atoms, 3×3×3 k-mesh, bands at 3 k-points, spin-polarised): 74 s on 16 vCPUs (AMD EPYC).", "PBEsol+U single point, 6 runs (14 atoms, 2×2×2 k-mesh, spin-polarised): 8 to 15 s each on 4 vCPUs (AMD EPYC), summing to 75 s.", "PBEsol+U search for the lowest filling of the orbitals (14 atoms, 2×2×2 k-mesh, spin-polarised, light settings): 7 s on 4 vCPUs (AMD EPYC).", "HSE06 single point with band energies (14 atoms, 3×3×3 k-mesh, bands at 3 k-points, spin-polarised): 1.8 min on 16 vCPUs (AMD EPYC).", "Together these used 55 vCPU-minutes."]}}